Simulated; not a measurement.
{"formula": "V3Ni20B6", "space_group": "Fm-3m", "property": "Bader charges", "method": {"name": "r²SCAN, with Bader's analysis of the density", "program": "our DFT code", "known_error": "In our tests on over 100 crystals, our DFT code's and VASP's mean charges of an element differed by 0.01 e in the median, and by about 0.3 e at most, in perchlorates, where our DFT code's match a calculation with all the electrons."}, "notes": ["Sites are numbered by element in the order of the structure's list, and are given only where an element's atoms differ by 0.05 e or more.", "A Bader charge is not an oxidation state: in a salt it's usually smaller, and in an alloy it also counts how the atoms share the space.", "Our own script averages the atoms' charges, and gives any maximum of the density on a bond between two like atoms of a non-metal or metalloid to those atoms.", "Electrons between the atoms, as in an electride, count as an atom's unless the density has a maximum there."], "caution": "The crystal's structure or ground state is in some doubt; see the notes after the results.", "values": {"mean_charges_e": {"V": 1.23, "Ni": -0.1, "B": -0.29}, "charges_of_unlike_sites_e": {"Ni1": -0.05, "Ni2": -0.13}, "mean_basin_volumes_Å3": {"V": 9.4, "Ni": 10.4, "B": 7.1}}, "structure": {"cell": {"a": 10.363}, "sites": [["V", "4a", 0, 0, 0], ["V", "8c", 0.25, 0.25, 0.25], ["Ni", "32f", 0.3814, 0.3814, 0.3814], ["Ni", "48h", 0, 0.1701, 0.1701], ["B", "24e", 0.2689, 0, 0]], "relaxed_in": "r²SCAN", "starting_structure": "a calculated one from the Materials Project"}, "ground_state": {"method": "r²SCAN", "program": "our DFT code", "energy_above_hull_meV_per_atom": 0, "magnetic_order": "ferromagnetic", "kind_of_order_is_decided_in_this_method": false}, "notes_on_the_results": {"notes": ["The remaining notes are on the crystal's structure and ground state.", "The magnetic order is undecided, since the lowest states are too close to rank with confidence. DFT often gives a metal weak moments that the real one lacks, so this one's may not be real."]}, "run_times": {"this_property": ["Our DFT code, r²SCAN single point with Bader charges (29 atoms, 432 k-points, spin-polarised): 2.0 min on 16 vCPUs (AMD EPYC)."]}}